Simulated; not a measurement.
{"formula": "MnSbSe3", "space_group": "Pnma", "property": "orbital make-up of the electronic states", "method": {"name": "r²SCAN+rVV10, with Löwdin's projections of the states", "program": "our DFT code", "known_error": "In our tests on 61 crystals, our DFT code and VASP agreed within 0.05 eV on a centre and 1 point on a share nine times in ten, but another choice of orbitals often changes a share by 10 to 60% of itself, and typically moves a centre by 0.1 eV, or by 0.3 for an early metal's d and 0.7 for a metal's p."}, "notes": ["Our DFT code projects the states on free atoms' orbitals, made orthogonal by Löwdin's method, and our own script averages over energy, so counts and shares are approximate.", "A shell's centre is the mean energy of the middle 80% of its filled states, over all its element's atoms, and its marks are the means around their 10% and 90% points. Its count includes its share of the bonds, so a formally empty shell has one too.", "Energies are from the Fermi level, and states are counted down to −12 eV, or −17 for Sb 5s, Sb 5p and Se 4p. A shell may have gaps between its marks, so its centre is a mean and needn't be a level. Weight in a distant band can pull a mark far out, and the centre too.", "Densities of states are of both spins, and are converged to about 5%, except beside narrow peaks and in dips. Those at the Fermi level are averaged over about 0.1 eV, so beside a steep edge they take in its tail.", "The rest of the states lies in shells that aren't named, such as most elements' outer s, or in no orbital, as between the atoms. Most metals' empty p shells aren't projected on, so their neighbours' counts and shares take in part of that weight.", "These states are calculated without spin–orbit coupling, which would split Sb 5p and Se 4p.", "The remaining notes are on the crystal's structure and ground state.", "Without a U, r²SCAN+rVV10 can turn an insulating sulfide or selenide with moments into a metal, as r²SCAN did GaV₄S₈ in our tests, though most such metals had no gap in HSE06 either.", "r²SCAN+rVV10 can give a metal moments that are too large, or that the real one lacks, and can choose the wrong order."], "structure": {"cell": {"a": 9.277, "b": 3.869, "c": 13.277}, "sites": [["Mn", "4c", 0.1527, 0.25, 0.0433], ["Sb", "4c", 0.0258, 0.25, 0.6497], ["Se", "4c", 0.1684, 0.25, 0.4759], ["Se", "4c", 0.2897, 0.25, 0.209], ["Se", "4c", 0.5007, 0.25, 0.6111]], "relaxed_in": "r²SCAN+rVV10", "starting_structure": "a calculated one from the Alexandria database"}, "values": {"filled_shells": {"Mn 3d": {"electrons_per_atom": 5.3, "centre_eV": -3.57, "lower_mark_eV": -4.8, "upper_mark_eV": -1.8}, "Sb 5s": {"electrons_per_atom": 1.9, "centre_eV": -9.01, "lower_mark_eV": -13.4, "upper_mark_eV": -2.4}, "Sb 5p": {"electrons_per_atom": 2.5, "centre_eV": null, "lower_mark_eV": null, "upper_mark_eV": -1.9}, "Se 4p": {"electrons_per_atom": 4.6, "centre_eV": -3.27, "lower_mark_eV": -5.8, "upper_mark_eV": -1.2}}, "states_at_the_fermi_level_per_eV_per_atom": 0.23, "mean_states_per_eV_per_atom_in_ranges_from_the_fermi_level": {"−1.5 to 0 eV": 0.33, "−0.3 to 0 eV": 0.2, "0 to 0.3 eV": 0.33, "0 to 1.5 eV": 0.33}, "shares_at_the_fermi_level_percent": {"Se 4p": 67, "Mn 3d": 22, "Sb 5p": 5, "Sb 5s": 2, "the rest": 4}, "states_at_the_fermi_level_per_eV_per_atom_of_its_element": {"Mn 3d": 0.25, "Sb 5s": 0.022, "Sb 5p": 0.056, "Se 4p": 0.25}}, "ground_state": {"method": "r²SCAN+rVV10", "program": "our DFT code", "energy_above_hull_meV_per_atom": 9, "magnetic_order": "ferromagnetic"}, "notes_on_the_results": {"notes": ["Part of Sb 5p lies far down, among the s bands, which pull its lower mark down to −11.7 eV, and can pull its centre too, which comes out at −4.63 eV, so neither is given as a value.", "Within 1.5 eV of the Fermi level the density of states, per eV and atom and averaged over about 0.1 eV, is highest (0.83) at the upper end of that range. Within 1.5 eV of the Fermi level it is lowest (0.011) at +0.80 eV."]}, "run_times": {"this_property": ["Our DFT code, r²SCAN+rVV10 single point with density of states (20 atoms, 108 k-points, 595-point k-mesh for the density of states, spin-polarised): 3.0 min on 16 vCPUs (AMD EPYC)."]}}